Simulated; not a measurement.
{"formula": "Sc2Pt3In", "space_group": "P-3m1", "property": "optical response and colour of a metal", "method": {"name": "r²SCAN", "program": "dft", "known_error": "In our tests on 21 metals, its reflectance near 633 nm missed the measured one by 4 percentage points in the median, but by 19 to 28 in copper, TiN and AuAl₂, and in an earlier test by 38 in VN."}, "notes": ["The spectrum is that of independent particles, without local fields or spin–orbit coupling. The free electrons' damping isn't calculated, but taken as 0.1 eV. The transitions between bands are smeared by 0.1 eV, and their lifetimes, which would smooth peaks and dips, are left out.", "A reflectance is a flat surface's at normal incidence, and the colour is that of its mirror reflection in daylight. They and ε are means over polarisations. The film is free-standing and has that mean ε, and the sunlight is AM1.5G. The sphere is far smaller than the wavelength, and a value for a range is a mean over photon energy. The dip is the lowest clear local minimum from 390 to 750 nm, and its place is only rough.", "The lowest plasmon is taken as the first energy at which ε₁ rises through zero with an ε₂ under 2, or under 5 if that zero is sharp. The strongest peak of energy loss can lie far higher. Over 8 eV ε₁ often grazes zero, so the plasmon can be many eV wide, and another zero could have counted. Its energy hasn't been tested against measurement."], "structure": {"cell": {"a": 4.629, "c": 11.391}, "sites": [["Sc", "1a", 0, 0, 0], ["Sc", "1b", 0, 0, 0.5], ["Sc", "2d", "1/3", "2/3", 0.1724], ["Pt", "2c", 0, 0, 0.2439], ["Pt", "2d", "1/3", "2/3", 0.4229], ["Pt", "2d", "1/3", "2/3", 0.9265], ["In", "2d", "1/3", "2/3", 0.6691]], "relaxed_in": "r²SCAN", "starting_structure": "a calculated one from the Alexandria database"}, "values": {"unscreened_plasma_energy_of_free_electrons_eV": 4.74, "least_unscreened_plasma_energy_over_polarisations_eV": 4.68, "polarisation_of_plasmon_and_onset": "none, as they are those of the mean ε", "lowest_plasmon_eV": 12.18, "interband_onset_eV": null, "reflectance_percent": {"450 nm": 28, "550 nm": 48, "633 nm": 67, "650 nm": 70}, "permittivity_at_633_nm": {"ε1": -7.6, "ε2": 6.4}, "dip_in_reflectance": {"wavelength_nm": 460, "reflectance_percent": 28}, "interband_ε2": {"0.5 eV": 137, "0.75 eV": 67, "1 eV": 33, "1.25 eV": 17, "1.5 eV": 10, "2 eV": 6.1, "3 eV": 6.5, "5 eV": 12}, "plasmonic_quality_−ε1/ε2_at_633_nm": 1.2, "colour_CIELAB": {"L*": 76, "a*": 10, "b*": 26, "C*": 28}, "sunlight_absorbed_by_an_opaque_piece_percent": 33, "daylight_through_a_10_nm_film_percent": 54, "width_of_hyperbolic_range_eV": 0.0, "absorption_of_a_small_sphere_in_water_um2_per_um3": {"400 to 700 nm": 29, "700 to 1350 nm": 3.4}, "mean_interband_ε2_from_800_to_2500_nm": 45}, "ground_state": {"method": "r²SCAN", "program": "dft", "energy_above_hull_meV_per_atom": 8, "magnetic_order": "none"}, "notes_on_the_results": {"notes": ["The free electrons' plasma energy is 4.74 eV (4.8 across c and 4.7 along c). The mean ε₁ first rises through zero at 2.49 eV, but with an ε₂ of 5.4 that is too damped to count as a plasmon. The lowest zero that is sharp, or has little loss, is the plasmon at 12.18 eV.", "Up to 8 eV, the mean ε₂ of the transitions between bands has a local peak of 13 at 4.6 eV. It is already over 1 at 0.3 eV, the lowest energy that is looked at, so no onset is given. A clear window, in which it stays under 1 just above the plasmon, is looked for only where the plasmon lies under 5 eV.", "Between 0.5 and 5 eV, a small sphere of it in water absorbs with its most prominent peak at 2.28 eV, where its cross-section for each volume is 44 μm² per μm³ and ε is −2.8 + 5.2i for the polarisation that absorbs most. The sphere's plasmon needs ε₁ near −3.5 and a small ε₂.", "From 4.92 eV to 5.19 eV, ε₁ is negative for one polarisation and positive for another. But to count as hyperbolic it has to be larger in size than ε₂ in both, and no such range is 0.05 eV wide. Within that stretch it comes nearest at 5.12 eV, where ε is −0.61 + 12i across c and 0.58 + 12i along c.", "The remaining notes are on the crystal's structure and ground state.", "The crystal lies 8 meV per atom above another structure of this formula, one from our own calculations in space group P-3m1 too but with its atoms arranged differently."]}, "run_times": {"this_property": ["r²SCAN single point with independent-particle optics (12 atoms, 400 k-points, 203 bands, k·p interpolation between the k-points): 2.6 min on 4 vCPUs (AMD EPYC)."]}}